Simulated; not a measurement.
{"formula": "Cs2Ca3F8", "space_group": "C2/m", "property": "spin–orbit splittings at the band edges", "method": {"name": "r²SCAN with spin–orbit coupling", "program": "dft", "known_error": "In our tests on 11 semiconductors with no atom heavier than tellurium, r²SCAN's split-off energies were typically 5% under the measured ones (in Carrier and Wei, arXiv:cond-mat/0403409), while its gaps are usually too narrow, and its spin splittings have had only one test against measurement (Sakano et al., arXiv:1205.3005)."}, "notes": ["The bands, and so the gap, were made self-consistent with spin–orbit coupling, with no atom moved.", "The crystal has an inversion, which with time reversal keeps every level twofold, so no band's spins are split.", "Coordinates of k are in the reciprocal axes of the conventional cell.", "The remaining notes are on the crystal's structure and ground state.", "The gap of a halide in r²SCAN is typically 25 to 35% too narrow, by our tests."], "values": {"r²SCAN_gap_without_the_coupling_eV": 6.83, "r²SCAN_gap_with_the_coupling_eV": 6.82, "valence_top_at": "near k = (0, 0.54, 0)", "conduction_bottom_at": "Γ", "valence_spin_splitting_meV": 0, "valence_spin_splitting_coefficient_α_eV_Å": 0, "conduction_spin_splitting_meV": 0, "conduction_spin_splitting_coefficient_α_eV_Å": 0}, "structure": {"cell": {"a": 13.833, "b": 7.133, "c": 6.056, "beta": 109.81}, "sites": [["Cs", "4i", 0.2792, 0, 0.8325], ["Ca", "2a", 0, 0, 0], ["Ca", "4h", 0, 0.2572, 0.5], ["F", "4i", 0.0827, 0, 0.3994], ["F", "4i", 0.4018, 0, 0.5231], ["F", "8j", 0.0904, 0.2125, 0.8801]], "relaxed_in": "r²SCAN", "starting_structure": "a calculated one from the Alexandria database"}, "ground_state": {"method": "r²SCAN", "program": "dft", "energy_above_hull_meV_per_atom": 90, "magnetic_order": "none"}, "notes_on_the_results": {"notes": ["Without the coupling, neither edge is a threefold level that lies clear of the other bands, so no split-off energy is given."]}, "run_times": {"this_property": ["r²SCAN+SOC single point with band energies (13 atoms, 32 k-points, with a search for the band edges over many further k-points): 7 s on 16 vCPUs (AMD EPYC)."]}}